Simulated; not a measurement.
{"formula": "Ba2CaPt4Ga3", "space_group": "P-4m2", "property": "electric field gradients and quadrupole couplings", "method": {"name": "r²SCAN", "program": "dft", "known_error": "These runs use's own PAW data, which differ from the ground state's."}, "notes": ["The gradients are for atoms at rest. Vzz is the tensor's principal value of largest size. A coupling is the size of eQVzz/h, for the isotope's tabulated quadrupole moment Q (Stone, IAEA, INDC(NDS)-0833, 2021). A site's number counts its element's sites in the structure's order.", "Spin–orbit coupling is left out, which can move the gradients at and beside Pt. In our tests it moved some heavy elements' by next to nothing, and Bi's in Bi₂Se₃ by over half."], "caution": "Some of these results are doubtful; see the notes after them.", "values": {"sites": {"Ba": {"Vzz_1e21_V_per_m2": -7.02, "asymmetry": 0.35, "isotope": "137Ba", "quadrupole_coupling_size_MHz": 40.1, "highest_NQR_line_MHz": 20.4}, "Ca": {"Vzz_1e21_V_per_m2": 3.09, "asymmetry": 0.0, "isotope": "43Ca", "quadrupole_coupling_size_MHz": 3.05, "highest_NQR_line_MHz": 0.654}, "Pt1": {"Vzz_1e21_V_per_m2": 20.3, "asymmetry": 0.0, "Vzz_axis": "along c"}, "Pt2": {"Vzz_1e21_V_per_m2": 21.9, "asymmetry": 0.0, "Vzz_axis": "along c"}, "Pt3": {"Vzz_1e21_V_per_m2": 39.3, "asymmetry": 0.57, "Vzz_axis": "at right angles to c"}, "Ga1": {"Vzz_1e21_V_per_m2": -0.14, "asymmetry": 0.0, "isotope": "69Ga", "quadrupole_coupling_size_MHz": 0.595, "highest_NQR_line_MHz": 0.298}, "Ga2": {"Vzz_1e21_V_per_m2": -3.01, "asymmetry": 0.21, "isotope": "69Ga", "quadrupole_coupling_size_MHz": 12.4, "highest_NQR_line_MHz": 6.27}}}, "structure": {"cell": {"a": 4.497, "c": 11.05}, "sites": [["Ba", "2g", 0, 0.5, 0.2654], ["Ca", "1a", 0, 0, 0], ["Pt", "1c", 0.5, 0.5, 0.5], ["Pt", "1d", 0, 0, 0.5], ["Pt", "2g", 0, 0.5, 0.8473], ["Ga", "1b", 0.5, 0.5, 0], ["Ga", "2g", 0, 0.5, 0.6092]], "relaxed_in": "r²SCAN", "starting_structure": "a calculated one from the Alexandria database"}, "ground_state": {"method": "r²SCAN", "program": "dft", "energy_above_hull_meV_per_atom": 87, "magnetic_order": "none"}, "notes_on_the_results": {"notes": ["By Löwdin's projections in the DFT code, Pt1's d orbitals hold 9.06 electrons, and dxy + dx²−y² − (dxz + dyz)/2 − dz² is −0.09, with z along the axis of Vzz; Pt2's d orbitals hold 9.06 electrons, and dxy + dx²−y² − (dxz + dyz)/2 − dz² is −0.09, with z along the axis of Vzz; Pt3's d orbitals hold 9.13 electrons, and dxy + dx²−y² − (dxz + dyz)/2 − dz² is −0.06, with z along the axis of Vzz. These counts move charge from anions to cations, so they compare only between sites with like neighbours, and to about 0.03 electron. A positive imbalance makes Vzz more positive, but uneven p orbitals, which aren't counted, often outweigh it.", "The gradient at Pt1, Pt2 and Pt3 is what is left of large parts that cancel.", "At Ba, Ca, Ga1 and Ga2, a coarser mesh of k-points may change the gradient by up to a quarter, or by 0.04 × 10²¹ V/m² where it is small.", "We haven't compared a gradient at Pt1, Pt2 and Pt3 with measurement, so the known error doesn't cover it."]}, "run_times": {"this_property": ["r²SCAN single point with electric field gradients (10 atoms, 1,690 k-points): 1.7 min on 4 vCPUs (Intel Xeon).", "r²SCAN single point with electric field gradients on a coarser k-mesh as a check (10 atoms, 784 k-points): 81 s on 4 vCPUs (Intel Xeon).", "r²SCAN single point (10 atoms, 384 k-points): 31 s on 4 vCPUs (AMD EPYC).", "Together these used 14 vCPU-minutes."]}}